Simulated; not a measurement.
{"formula": "Y6Ni20P13", "space_group": "P-6", "property": "surface energy and work function", "of": {"face": "(1 0 -1 0)", "terminations": ["Ni, with NiP at 0.47 Å beneath it as cut", "Y, with P at 0.55 Å beneath it as cut"]}, "method": {"name": "r²SCAN on a slab", "program": "dft", "known_error": "In our r²SCAN tests, work functions were 0.2 eV too low on average and up to 0.7 (37 faces of 16 crystals), and five elements' mean surface energies within 21% of measurement; compounds' are untested."}, "notes": ["The slab has no spin, so any moment that Ni would take up at the face is left out.", "The surface stress is rough: in our test on one face of a metal, it went from 0.8 to 1.9 N/m with the mesh and the thickness.", "The cut breaks 17.0 Y–Ni (2.91 to 3.07 Å), 14.9 Ni–Ni (2.62 to 2.84 Å), 14.9 Ni–P (2.13 to 2.64 Å) and 8.5 Y–P (2.91 Å) bonds per nm², for the two new faces together.", "The slab's two sides differ, so its energy and stress are their means, and any pair of numbers is in the order of the terminations.", "The slab is bare and stoichiometric. A learned potential (PET-OMat) chose its cut and starting positions, from which r²SCAN relaxed it, with its middle held. A reconstruction may have been missed, and no other thickness was tried."], "values": {"mean_surface_energy_J_per_m2": 1.6, "work_function_eV": [4.14, 3.36], "mean_tensile_surface_stress_averaged_over_directions_N_per_m": 1.1, "outer_atoms_move_out_from_slab_middle_A": [{"Ni": -0.2}, {"Y": -0.2}]}, "structure": {"cell": {"a": 12.578, "c": 3.743}, "sites": [["Y", "3j", 0.1365, 0.5215, 0], ["Y", "3k", 0.1971, 0.1457, 0.5], ["Ni", "1a", 0, 0, 0], ["Ni", "1d", "1/3", "2/3", 0.5], ["Ni", "3j", 0.1053, 0.7504, 0], ["Ni", "3j", 0.3477, 0.0928, 0], ["Ni", "3j", 0.5622, 0.1383, 0], ["Ni", "3k", 0.0783, 0.3112, 0.5], ["Ni", "3k", 0.4214, 0.4038, 0.5], ["Ni", "3k", 0.5184, 0.262, 0.5], ["P", "1e", "2/3", "1/3", 0], ["P", "3j", 0.0517, 0.1963, 0], ["P", "3j", 0.3844, 0.2867, 0], ["P", "3k", 0.1899, 0.7203, 0.5], ["P", "3k", 0.4349, 0.0563, 0.5]], "relaxed_in": "r²SCAN", "starting_structure": "a calculated one from the Materials Project", "slab": {"atoms": 39, "thickness_A": 10.9, "surface_cell": {"a": 3.74, "b": 12.58, "gamma": 90.0}}}, "ground_state": {"method": "r²SCAN", "program": "dft", "energy_above_hull_meV_per_atom": 0, "magnetic_order": "none"}, "notes_on_the_results": {"notes": ["Another cut of this face gives 1.64 J/m², as the mean of its two sides."]}, "run_times": {"this_property": ["The learned potential PET-OMat, first guess at the structure, which DFT may not use (39 atoms): 8 s on 4 vCPUs (AMD EPYC).", "The learned potential PET-OMat, screening and relaxations of candidate slabs, 5 runs: from 9 s (at most 112 atoms) to 4.7 min (at most 112 atoms, 2 faces) on 16 vCPUs (AMD EPYC), summing to 14 min.", "r²SCAN relaxation in a fixed cell, 6 runs (cell with vacuum): from 59 s (39 atoms, 30 k-points, 5 steps) to 19 min (117 atoms, 20 k-points, 10 steps) on 16 vCPUs (AMD EPYC), summing to 38 min.", "r²SCAN single point, 10 runs: from 75 s (39 atoms, 75 k-points, cell with vacuum) to 8.3 min (117 atoms, 30 k-points, cell with vacuum) on 16 vCPUs (AMD EPYC), summing to 40 min.", "Together these used 25 vCPU-hours.", "These runs were for 6 cuts of its faces together."]}}